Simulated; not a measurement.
{"formula": "Fr3KF4", "space_group": "Cmmm", "property": "relaxed structure and formation energy", "method": {"name": "r²SCAN", "program": "dft", "known_error": "On oxides and halides in our tests, it missed measured formation enthalpies by 0.07 eV per atom and volumes by 1% on average."}, "notes": ["A learned potential took the relaxation's first steps, and DFT finished it. No distortion of lower symmetry was looked for, except any that an order of spins or orbitals brings, so the crystal may be unstable against one.", "The values with spin–orbit coupling rest on a further run, with no atom moved. All the others leave it out.", "The hull is built from a list of measured and predicted phases of these elements, in the same method. Most of those were relaxed by a learned potential and then loosely by DFT, which in a few left the potential's cell as it was.", "A label such as Fr1 counts that element's sites, in the structure's order.", "The formation energy is relative to bcc Fr (a calculated form, as the solid has never been made), bcc K and F₂ molecules.", "Our list of phases has no other structure of this formula, so none was compared.", "Nearly all the compounds of Fr from which the hull is built are copies of like elements' compounds, so a missing competing phase is likelier than usual.", "Francium has no stable isotope, so this crystal is radioactive.", "The gap of a halide in r²SCAN is typically 25 to 35% too narrow, by our tests.", "With spin–orbit coupling a gap in r²SCAN is usually too narrow, so it needn't be nearer the real one than the gap without."], "values": {"formation_energy_eV_per_atom": -2.767, "energy_above_hull_meV_per_atom": 36, "band_gap_eV": 5.12, "gap_is_direct": false, "least_direct_gap_eV": 5.24, "density_g_per_cm3": 6.08, "volume_Å3_per_atom": 26.76, "magnetic_order": "none", "formation_energy_with_spin_orbit_eV_per_atom": -2.771, "band_gap_with_spin_orbit_eV": 4.89, "least_direct_gap_with_spin_orbit_eV": 5.03, "dimensions_of_bonding": 3, "is_polar": false, "nearest_neighbours_Å": {"K–F": 2.79, "Fr–F": 2.99}, "neighbours": {"Fr1": "6 F (4 at 3.12 and 2 at 3.18 Å) [FrF₆ octahedron, angles 85 to 95°]", "Fr2": "6 F (2 at 2.99 and 4 at 3.00 Å) [FrF₆ octahedron, angles 84 to 96°]", "K": "6 F (2 at 2.79 and 4 at 2.87 Å) [KF₆ octahedron, angles 85 to 95°]", "F1": "2 K at 2.87 Å and 4 Fr (2 at 2.99 and 2 at 3.12 Å)", "F2": "1 K at 2.79 Å and 5 Fr (4 at 3.00 and 1 at 3.18 Å)"}, "lowest_mixture_of_other_formulas": [{"formula": "FrF", "space_group": "Fm-3m", "share_of_atoms": 0.75, "formation_energy_eV_per_atom": -2.761, "structure_is_by_analogy": true}, {"formula": "KF", "space_group": "Fm-3m", "share_of_atoms": 0.25, "formation_energy_eV_per_atom": -2.929, "structure_is_from": "the Materials Project"}], "energy_above_that_mixture_meV_per_atom": 36}, "structure": {"cell": {"a": 8.47, "b": 11.947, "c": 4.231}, "sites": [["Fr", "2a", 0, 0, 0], ["Fr", "4f", 0.25, 0.25, 0.5], ["K", "2b", 0.5, 0, 0], ["F", "4h", 0.2705, 0, 0.5], ["F", "4i", 0, 0.2665, 0]], "relaxed_in": "r²SCAN", "before_relaxation": {"source": "a guess, made by putting other elements into another crystal's structure, with its cell estimated from like compounds, by learned potentials and a fit to DFT's volumes", "space_group": "Cmmm", "cell": {"a": 8.507, "b": 11.99, "c": 4.243}, "sites": [["Fr", "2a", 0, 0, 0], ["Fr", "4f", 0.25, 0.25, 0.5], ["K", "2b", 0.5, 0, 0], ["F", "4h", 0.2668, 0, 0.5], ["F", "4i", 0, 0.2647, 0]]}}, "notes_on_the_results": {"notes": ["The relaxed crystal is itself among the listed phases, one built by analogy with a form of Cs₃KF₄.", "No moments survive from a start with parallel spins.", "The band gap is indirect, from the zone-boundary point k = (0, 0, 0.5) to Γ. The least direct gap lies at Γ. Here k is in the reciprocal axes of the conventional cell."]}, "run_times": {"relaxation_and_ground_state": ["The learned potential PET-MAD, first guess at the structure, which DFT may not use (8 atoms): 13 s on 4 vCPUs (AMD EPYC).", "r²SCAN single point, 3 runs (8 atoms): from 12 s (32 k-points) to 34 s (225 k-points) on 4 vCPUs (Intel Xeon), summing to 79 s.", "r²SCAN relaxation (8 atoms, 54 k-points, 6 steps): 59 s on 4 vCPUs (Intel Xeon).", "r²SCAN single point with band energies, 2 runs (8 atoms, 54 k-points): 20 s (bands at 20 k-points) and 39 s (bands at 77 k-points) on 4 vCPUs (Intel Xeon).", "r²SCAN+SOC single point with band energies (8 atoms, 32 k-points, bands at 11 k-points): 1.8 min on 4 vCPUs (Intel Xeon).", "r²SCAN+SOC single point with band energies (8 atoms, 32 k-points, with a search for the band edges over many further k-points): 3.2 min on 16 vCPUs (Intel Xeon).", "Together these used 72 vCPU-minutes."]}}